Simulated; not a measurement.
{"formula": "Pb2IF3", "space_group": "Cmcm", "property": "refractive index and optical absorption", "method": {"name": "r²SCAN with spin–orbit coupling, by independent particles, with the shift that would give HSE06's gap without the coupling, and without excitons, local fields or phonons", "program": "dft", "known_error": "In our tests it missed 15 measured gaps of compounds of Tl, Pb or Bi by 0.4 eV on average, mostly too low, and eight refractive indices were 4% too high."}, "notes": ["Each transition is smeared by 0.1 eV, which limits how well an onset is placed.", "Local fields would lower the index and the absorption most for light polarised perpendicular to its layers. In our tests on four layered semiconductors, that index less the one within the layers was 0.2 to 0.6 too high, so a large birefringence may be half the real one, and a small one many times too small or of the wrong sign.", "In our tests on five halides of Tl or Pb, HSE06's gap with the coupling was 0.4 to 1.0 eV narrower than the measured one.", "The remaining notes are on the crystal's structure and ground state.", "Without spin–orbit coupling, the gap in r²SCAN of a halide of Tl or Pb is typically about 10% too narrow.", "With spin–orbit coupling a gap in r²SCAN is usually too narrow, so it needn't be nearer the real one than the gap without."], "values": {"refractive_index_at_long_wavelengths": 2.06, "electronic_permittivity": 4.26, "refractive_index_at_589_nm": 2.17, "refractive_index_at_589_nm_by_polarisation": {"along a": 2.23, "along b": 2.09, "along c": 2.2}, "birefringence_at_long_wavelengths": 0.094, "birefringence_at_589_nm": 0.135, "abbe_number": 12, "onset_of_direct_absorption_at_1_per_μm_eV": 3.53, "onset_above_band_gap_eV": 0.17, "onset_of_direct_absorption_at_10_per_μm_eV": 3.79, "direct_absorption_at_589_nm_per_μm": 0, "efficiency_of_an_ideal_solar_cell_0.5_μm_thick_by_direct_absorption_percent": 1.2}, "structure": {"cell": {"a": 4.41, "b": 14.537, "c": 9.222}, "sites": [["Pb", "8f", 0, 0.1403, 0.0316], ["I", "4c", 0, 0.4916, 0.25], ["F", "4c", 0, 0.2054, 0.25], ["F", "8f", 0, 0.2937, 0.5382]], "relaxed_in": "r²SCAN", "starting_structure": "a calculated one from the Alexandria database"}, "ground_state": {"method": "r²SCAN", "program": "dft", "energy_above_hull_meV_per_atom": 40, "magnetic_order": "none"}, "notes_on_the_results": {"notes": ["Every transition is moved up by 0.45 eV, which without the coupling would make the least direct gap 3.92 eV, as in HSE06. The coupling narrows r²SCAN's least direct gap by 0.47 eV, to 3.01 eV, which the shift makes 3.45 eV. It narrows r²SCAN's band gap by 0.56 eV, and the same change turns the 3.92 eV in HSE06 into 3.36 eV.", "Some polarisation reaches 1 per μm at 3.48 eV, and at 3.80 eV all of them do, a spread of 0.32 eV. By axis, it is first reached at 3.48 eV along a, 3.80 eV along b and 3.63 eV along c.", "Up to 10 eV, the mean ε₂, smoothed by 0.1 eV, has peaks of 5.6 at 4.2 eV, 4.9 at 5.9 eV, 4.5 at 6.7 eV and 3.7 at 8.8 eV.", "Without the coupling, by the same functional and shift, absorption would reach 1 per μm at 3.99 eV, which is 0.07 eV above its band gap of 3.92 eV; the spread between polarisations would be 0.39 eV; the index at 589 nm would be 2.10; the Abbe number would be 16.7; a film's efficiency would be 0.0%."]}, "run_times": {"this_property": ["r²SCAN single point, 2 runs (12 atoms): 8 s (45 k-points) and 15 s (144 k-points) on 4 vCPUs (Intel Xeon).", "HSE06 single point with band energies (12 atoms, 24 k-points, bands at 6 k-points): 15 s on 16 vCPUs (Intel Xeon).", "r²SCAN+SOC single point with band energies (12 atoms, 45 k-points, with a search for the band edges over many further k-points): 11 s on 16 vCPUs (Intel Xeon).", "r²SCAN+SOC single point with independent-particle optics (12 atoms, 96 k-points, 2,592-point k-mesh for the optics, 242 bands): 12 min on 16 vCPUs (AMD EPYC).", "r²SCAN single point with independent-particle optics (12 atoms, 96 k-points, 2,592-point k-mesh for the optics, 121 bands): 62 s on 16 vCPUs (Intel Xeon).", "r²SCAN single point with independent-particle optics (12 atoms, 81 k-points, 121 bands, k·p interpolation between the k-points): 68 s on 4 vCPUs (Intel Xeon).", "Together these used 3.6 vCPU-hours."]}}